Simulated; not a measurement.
{"formula": "Ga2TeS4", "space_group": "I4/m", "property": "electronic permittivity and Born charges", "method": {"name": "HSE06 perturbation theory, with the ions held, on the structure from r²SCAN+rVV10", "program": "dft", "known_error": "In our tests of HSE06 on 19 crystals without moments, the electronic permittivity was typically 2% from the measured one, and at worst 35% too low."}, "notes": ["The indices and the reflectance, at normal incidence, hold well below the gap and above the vibrations, and the polarisability is by Clausius and Mossotti's relation. A single permittivity is a mean over directions, and the single index and the reflectance follow from the mean electronic permittivity. The principal indices are listed lowest first, and the birefringence is their spread.", "Tensors have x along a and y in the plane of a and b, and a Born tensor is that of the atom at its site's listed position, with a row for each direction of the field.", "The structure's stability wasn't tested in HSE06.", "The values leave out spin–orbit coupling.", "The remaining notes are on the crystal's structure and ground state.", "The gap in r²SCAN+rVV10 is typically 20 to 30% too narrow, by our tests."], "structure": {"cell": {"a": 7.246, "c": 6.138}, "sites": [["Ga", "4d", 0, 0.5, 0.25], ["Te", "2a", 0, 0, 0], ["S", "8h", 0.1662, 0.333, 0]], "relaxed_in": "r²SCAN+rVV10", "starting_structure": "a calculated one from the Alexandria database"}, "values": {"electronic_permittivity": 7.02, "refractive_index": 2.65, "principal_refractive_indices": [2.354, 2.785, 2.785], "birefringence": 0.431, "reflectance_below_the_gap": 0.204, "electronic_polarisability_Å3_per_formula_unit": 25.7, "electronic_permittivity_tensor": [[7.75, 0, 0], [0, 7.75, 0], [0, 0, 5.54]], "born_charges_e": [{"site": "Ga", "mean": 2.75, "tensor": [[2.39, 1.14, 0], [-1.14, 2.39, 0], [0, 0, 3.46]]}, {"site": "Te", "mean": 3.36, "tensor": [[5.13, -1.04, 0], [1.04, 5.13, 0], [0, 0, -0.19]]}, {"site": "S", "mean": -2.21, "tensor": [[-1.13, -0.21, 0], [0.41, -3.83, 0], [0, 0, -1.68]]}]}, "ground_state": {"method": "r²SCAN+rVV10", "program": "dft", "energy_above_hull_meV_per_atom": 8, "magnetic_order": "none"}, "run_times": {"this_property": ["HSE06 single point (7 atoms, 3×3×3 k-mesh): 11 s on 16 vCPUs (Intel Xeon).", "HSE06 DFPT permittivity and Born charges with their ground state (7 atoms, 3×3×3 k-mesh, further k-points of its own for the field's response): 88 s on 16 vCPUs (Intel Xeon).", "Together these used 26 vCPU-minutes."]}}